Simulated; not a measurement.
{"formula": "Na4Pt3", "space_group": "P6/mmm", "property": "orbital make-up of the electronic states", "method": {"name": "r²SCAN, with Löwdin's projections of the states", "program": "our DFT code", "known_error": "In our tests on 61 crystals, our DFT code and VASP agreed within 0.05 eV on a centre and 1 point on a share nine times in ten, but another choice of orbitals often changes a share by 10 to 60% of itself, and typically moves a centre by 0.1 eV, or by 0.3 for an early metal's d and 0.7 for a metal's p."}, "notes": ["Our DFT code projects the states on free atoms' orbitals, made orthogonal by Löwdin's method, and our own script averages over energy, so counts and shares are approximate.", "A shell's centre is the mean energy of the middle 80% of its filled states, over all its element's atoms, and its marks are the means around their 10% and 90% points. Its count includes its share of the bonds, so a formally empty shell has one too.", "Energies are from the Fermi level, and states are counted down to −12 eV. A shell may have gaps between its marks, so its centre is a mean and needn't be a level. Weight in a distant band can pull a mark far out, and the centre too.", "Densities of states are of both spins, and are converged to about 5%, except beside narrow peaks and in dips. Those at the Fermi level are averaged over about 0.1 eV, so beside a steep edge they take in its tail.", "These states are calculated without spin–orbit coupling, which would split Pt 5d."], "caution": "Some of these results are doubtful; see the notes after them.", "values": {"filled_shells": {"Pt 5d": {"electrons_per_atom": 9.2, "centre_eV": -2.58, "lower_mark_eV": -4.3, "upper_mark_eV": -0.9}}, "states_at_the_fermi_level_per_eV_per_atom": 0.28, "mean_states_per_eV_per_atom_in_ranges_from_the_fermi_level": {"−1.5 to 0 eV": 0.62, "−0.3 to 0 eV": 0.29, "0 to 0.3 eV": 0.35, "0 to 1.5 eV": 0.34}, "shares_at_the_fermi_level_percent": {"Pt 5d": 53, "the rest": 47}, "states_at_the_fermi_level_per_eV_per_atom_of_its_element": {"Pt 5d": 0.35}}, "structure": {"cell": {"a": 5.426, "c": 5.257}, "sites": [["Na", "2c", "1/3", "2/3", 0], ["Na", "2e", 0, 0, 0.2669], ["Pt", "3g", 0.5, 0, 0.5]], "relaxed_in": "r²SCAN", "starting_structure": "a calculated one from the Alexandria database"}, "ground_state": {"method": "r²SCAN", "program": "our DFT code", "energy_above_hull_meV_per_atom": 18, "magnetic_order": "none"}, "notes_on_the_results": {"notes": ["Within 1.5 eV of the Fermi level the density of states, per eV and atom and averaged over about 0.1 eV, is highest (1.16) at −0.75 eV. Within 1.5 eV of the Fermi level it is lowest (0.28) at −0.30 eV.", "The rest of the states lies in shells that aren't named, such as most elements' outer s, or in no orbital, as between the atoms. At the Fermi level it is so large that the named shells are a poor description. Most metals' empty p shells aren't projected on, so their neighbours' counts and shares take in part of that weight.", "The remaining notes are on the crystal's structure and ground state.", "Spin–orbit coupling takes the ground state's density of states at the Fermi level from 0.28 to 0.34 per eV per atom."]}, "run_times": {"this_property": ["Our DFT code, r²SCAN single point with density of states (7 atoms, 448 k-points, 2,548-point k-mesh for the density of states): 27 s on 4 vCPUs (Intel Xeon)."]}}